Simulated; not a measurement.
{"formula": "SrAgIrF6", "space_group": "P-31c", "property": "phonon spectrum", "method": {"name": "harmonic phonons by finite displacements in r²SCAN", "program": "Our DFT code for the forces and phonopy 4.13 for the interpolation, with our own scripts for the force constants and sums", "known_error": "In our tests of r²SCAN, 11 of 136 crystals with a measured structure had an imaginary mode, and in 7 crystals whose lowest mode was at 20i to 73i cm⁻¹, VASP's lay within 9 cm⁻¹ of it."}, "notes": ["The force constants are from frozen waves at 4 distinct wavevectors, on a superlattice that is at least 12 Å across.", "The LO–TO splitting is from Born charges and ε∞ found by perturbation theory in our DFT code with r²SCAN.", "The optical frequencies at Γ are without the shift of the longitudinal modes.", "The zone's boundary is listed only where a wave doubles the cell.", "The dispersion's lines are in the reciprocal axes of the conventional cell, and run from Γ up to the wave that doubles the primitive cell. A point with * is interpolated, which is least sure for the lowest branches, and can make a real mode imaginary. At ζ = 0 the longitudinal modes have their shift for that direction. A mode with * that lies below the lowest calculated one may be the interpolation's own error.", "A negative frequency is an imaginary one.", "The values leave out spin–orbit coupling.", "The remaining notes are on the crystal's structure and ground state.", "r²SCAN puts Cu's and Ag's filled d levels too high, so such a compound's gap is typically 1 to 2 eV too narrow, and can close.", "With spin–orbit coupling a gap in r²SCAN is usually too narrow, so it needn't be nearer the real one than the gap without."], "caution": "Some of these results are doubtful; see the notes after them.", "structure": {"cell": {"a": 6.322, "c": 7.324}, "sites": [["Ag", "2b", 0, 0, 0], ["Sr", "2c", "1/3", "2/3", 0.25], ["Ir", "2d", "2/3", "1/3", 0.25], ["F", "12i", 0.0542, 0.3839, 0.6206]], "relaxed_in": "r²SCAN", "starting_structure": "a calculated one from the Alexandria database"}, "values": {"has_imaginary_modes": true, "most_imaginary_frequency_cm-1": -48, "most_imaginary_at": "Γ", "highest_frequency_cm-1": 542, "optical_frequencies_at_gamma_cm-1": [-48, -8, 32, 45, 47, 47, 57, 57, 95, 99, 99, 119, 119, 140, 140, 146, 146, 156, 173, 173, 191, 212, 212, 221, 229, 234, 249, 251, 251, 263, 263, 279, 279, 311, 311, 317, 317, 329, 354, 446, 471, 471, 477, 477, 495, 495, 500, 504, 504, 531, 535], "highest_longitudinal_frequency_at_gamma_cm-1": 542, "frequencies_at_zone_boundary_cm-1": {"M": [-43, -36, -12, 23, 25, 45, 62, 71, 75, 77, 87, 90, 92, 104, 112, 125, 128, 130, 131, 134, 136, 168, 172, 184, 207, 219, 220, 231, 235, 245, 254, 255, 273, 278, 284, 298, 304, 310, 324, 325, 330, 337, 453, 468, 470, 485, 487, 497, 500, 507, 509, 526, 535, 536], "L": [-37, -37, 15, 15, 39, 39, 58, 58, 79, 79, 88, 88, 99, 99, 112, 112, 128, 128, 135, 135, 154, 154, 192, 192, 205, 205, 232, 232, 236, 236, 251, 251, 277, 277, 293, 293, 308, 308, 321, 321, 335, 335, 457, 457, 475, 475, 494, 494, 504, 504, 515, 515, 534, 534], "A": [31, 31, 33, 33, 33, 33, 41, 41, 90, 90, 92, 92, 92, 92, 116, 116, 116, 116, 162, 162, 162, 162, 171, 171, 227, 227, 229, 229, 229, 229, 245, 245, 277, 277, 277, 277, 313, 313, 313, 313, 343, 343, 474, 474, 474, 474, 497, 497, 500, 500, 500, 500, 533, 533]}, "dispersion_cm-1": {"(ζ, 0, 0)": {"ζ = 0": [-48, -8, 0, 0, 0, 32, 45, 47, 47, 57, 57, 95, 99, 102, 119, 123, 140, 140, 146, 156, 170, 173, 173, 191, 212, 215, 221, 229, 234, 249, 251, 251, 263, 263, 279, 279, 311, 317, 317, 329, 331, 354, 446, 471, 471, 477, 495, 495, 500, 503, 504, 531, 535, 542], "ζ = 1/4*": [-47, -38, -8, 18, 29, 36, 54, 58, 70, 75, 79, 84, 101, 102, 109, 111, 126, 140, 141, 146, 163, 165, 177, 190, 205, 211, 226, 234, 236, 240, 253, 253, 268, 269, 283, 290, 305, 312, 322, 325, 330, 348, 448, 469, 478, 480, 486, 496, 497, 504, 511, 530, 535, 540], "ζ = 1/3*": [-49, -31, -13, 14, 31, 40, 54, 66, 75, 84, 86, 89, 91, 98, 110, 112, 124, 135, 139, 140, 156, 166, 176, 187, 206, 213, 228, 229, 235, 243, 254, 254, 271, 272, 284, 296, 304, 310, 324, 324, 331, 344, 450, 469, 476, 482, 486, 496, 498, 505, 511, 528, 535, 538], "ζ = 1/2": [-43, -36, -12, 23, 25, 45, 62, 71, 75, 77, 87, 90, 92, 104, 112, 125, 128, 130, 131, 134, 136, 168, 172, 184, 207, 219, 220, 231, 235, 245, 254, 255, 273, 278, 284, 298, 304, 310, 324, 325, 330, 337, 453, 468, 470, 485, 487, 497, 500, 507, 509, 526, 535, 536]}, "(ζ, ζ, 0)": {"ζ = 0": [-48, -8, 0, 0, 0, 32, 45, 47, 47, 57, 57, 95, 99, 102, 119, 123, 140, 140, 146, 156, 170, 173, 173, 191, 212, 215, 221, 229, 234, 249, 251, 251, 263, 263, 279, 279, 311, 317, 317, 329, 331, 354, 446, 471, 471, 477, 495, 495, 500, 503, 504, 531, 535, 542], "ζ = 1/3*": [-35, -35, -16, 26, 41, 41, 64, 72, 72, 76, 94, 94, 96, 101, 101, 118, 118, 121, 137, 137, 150, 158, 182, 182, 207, 207, 221, 234, 234, 248, 248, 259, 284, 284, 285, 287, 297, 322, 322, 328, 328, 331, 461, 461, 474, 485, 485, 494, 504, 504, 510, 526, 535, 535], "ζ = 1/2": [-43, -36, -12, 23, 25, 45, 62, 71, 75, 77, 87, 90, 92, 104, 112, 125, 128, 130, 131, 134, 136, 168, 172, 184, 207, 219, 220, 231, 235, 245, 254, 255, 273, 278, 284, 298, 304, 310, 324, 325, 330, 337, 453, 468, 470, 485, 487, 497, 500, 507, 509, 526, 535, 536]}, "(0, 0, ζ)": {"ζ = 0": [-8, 0, 0, 0, 32, 38, 47, 47, 57, 57, 88, 95, 99, 99, 119, 119, 140, 140, 146, 146, 160, 173, 173, 191, 212, 212, 221, 229, 245, 249, 251, 251, 263, 263, 279, 279, 311, 311, 317, 317, 329, 354, 471, 471, 477, 477, 493, 495, 495, 500, 504, 504, 531, 535], "ζ = 1/4*": [18, 18, 22, 25, 33, 41, 44, 44, 68, 68, 89, 94, 100, 100, 116, 116, 129, 129, 153, 153, 162, 170, 170, 184, 217, 217, 223, 229, 243, 243, 245, 247, 270, 270, 279, 279, 311, 311, 315, 315, 334, 351, 472, 472, 476, 476, 494, 497, 497, 499, 503, 503, 532, 534], "ζ = 1/2": [31, 31, 33, 33, 33, 33, 41, 41, 90, 90, 92, 92, 92, 92, 116, 116, 116, 116, 162, 162, 162, 162, 171, 171, 227, 227, 229, 229, 229, 229, 245, 245, 277, 277, 277, 277, 313, 313, 313, 313, 343, 343, 474, 474, 474, 474, 497, 497, 500, 500, 500, 500, 533, 533]}}, "density_of_states": {"bin_width_cm-1": 40, "percent_of_modes": [5, 8, 12, 9, 6, 10, 9, 9, 6, 0, 0, 6, 11, 5], "percent_imaginary": 4.6}, "mean_frequency_cm-1": null, "zero_point_energy_meV_per_atom": null, "vibrational_entropy_J_per_K_mol_atoms": null, "isochoric_heat_capacity_J_per_K_mol_atoms": null}, "ground_state": {"method": "r²SCAN", "program": "our DFT code", "energy_above_hull_meV_per_atom": 76, "magnetic_order": "none"}, "notes_on_the_results": {"notes": ["There are imaginary modes at 3 of the 4 wavevectors that were calculated. The lowest calculated mode is 48i cm⁻¹ at Γ. It has 33% of its kinetic energy on F, 27% on Sr, 24% on Ag and 15% on Ir, and moves the atoms mostly along c. So the crystal would distort at 0 K, unless zero-point motion prevents it. Heat can make such a structure stable, which harmonic phonons can't show.", "The sums over the modes don't count as values, since they need every mode to be real. With every imaginary mode, which is 4.6% of all, taken as a real one of the same size, the sums over the zone give a mean frequency of 243 cm⁻¹, a zero-point energy of 45.2 meV per atom, and at 298 K an entropy of 31.0 and a heat capacity of 21.5 J/(K·mol of atoms). The lowest gap in the spectrum runs from 354 to 446 cm⁻¹.", "The remaining notes are on the crystal's structure and ground state.", "The crystal's relaxation moved far from the starting structure."]}, "run_times": {"this_property": ["Our DFT code, r²SCAN single point (18 atoms, 192 k-points): 19 s on 4 vCPUs (AMD EPYC).", "Our DFT code, r²SCAN single point, 47 runs: from 18 s (18 atoms, 192 k-points) to 68 s (36 atoms, 96 k-points) on 16 vCPUs, summing to 34 min.", "Our DFT code, r²SCAN DFPT permittivity and Born charges with their ground state (18 atoms, 81 k-points, further k-points of its own for the field's response): 25 s on 16 vCPUs (AMD EPYC).", "phonopy, phonon spectrum and thermal properties from given force constants (18 atoms): 7 s on 4 vCPUs (AMD EPYC).", "phonopy, phonon density of states from given force constants (18 atoms): 4 s on 4 vCPUs (AMD EPYC).", "phonopy, phonon dispersion from given force constants (18 atoms): 2 s on 4 vCPUs (AMD EPYC).", "Together these used 9.3 vCPU-hours."]}}